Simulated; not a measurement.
{"formula": "NiGaAl4", "space_group": "I4_1/amd", "property": "relaxed structure and formation energy", "method": {"name": "r²SCAN", "program": "dft", "known_error": "On alloys and other crystals with few anions or none in our tests, it missed measured formation enthalpies by 0.05 eV per atom and volumes by 1.5% on average. Its competing phases and elements may have used any of our builds. Put on one zero, their energies agreed within 0.13 meV per atom in nine of ten, but about one magnetic run in fifty ended in another state."}, "notes": ["A learned potential took the relaxation's first steps, and DFT finished it. No distortion of lower symmetry was looked for, except any that an order of spins or orbitals brings, so the crystal may be unstable against one.", "The hull is built from a list of measured and predicted phases of these elements, in the same method. Most of those were relaxed by a learned potential and then loosely by DFT, which in a few left the potential's cell as it was.", "In our tests the cohesive energies of 22 transition metals missed by 0.4 eV per atom on average, and a compound carries its elements' errors in proportion.", "The states at the Fermi level are averaged over about 0.1 eV.", "The formation energy is relative to ferromagnetic fcc Ni, α-Ga and fcc Al.", "Our list of phases has no other structure of this formula, so none was compared."], "values": {"formation_energy_eV_per_atom": -0.289, "energy_above_hull_meV_per_atom": 0, "cohesive_energy_eV_per_atom": 3.93, "band_gap_eV": 0.0, "states_at_fermi_level_per_eV_per_atom": 0.23, "unenhanced_sommerfeld_coefficient_mJ_per_K2_per_mol_of_atoms": 0.54, "density_g_per_cm3": 4.0, "volume_Å3_per_atom": 16.37, "magnetic_order": "none", "dimensions_of_bonding": 3, "is_polar": false, "nearest_neighbours_Å": {"Ni–Al": 2.44, "Ga–Al": 2.6}, "neighbours": {"Ni": "8 Al at 2.44 Å [cube]", "Ga": "8 Al at 2.60 Å [cube]", "Al": "2 Ni at 2.44 Å, 2 Ga at 2.60 Å and 5 Al (1 at 2.65, 2 at 2.87 and 2 at 2.93 Å)"}, "lowest_mixture_of_other_formulas": [{"formula": "NiAl3", "space_group": "Pnma", "share_of_atoms": 0.667, "formation_energy_eV_per_atom": -0.412, "structure_is_from": "the Materials Project"}, {"formula": "Al", "share_of_atoms": 0.167}, {"formula": "Ga", "share_of_atoms": 0.167}], "energy_above_that_mixture_meV_per_atom": -14}, "structure": {"origin_choice": 2, "cell": {"a": 5.855, "c": 11.456}, "sites": [["Ni", "4a", 0, 0.75, 0.125], ["Ga", "4b", 0, 0.25, 0.375], ["Al", "16f", 0.2263, 0, 0]], "relaxed_in": "r²SCAN", "before_relaxation": {"source": "a guess, made by putting other elements into another crystal's structure, and relaxing or resizing it with learned potentials", "space_group": "I4_1/amd", "origin_choice": 2, "cell": {"a": 5.845, "c": 11.42}, "sites": [["Ni", "4a", 0, 0.75, 0.125], ["Ga", "4b", 0, 0.25, 0.375], ["Al", "16f", 0.227, 0, 0]]}}, "notes_on_the_results": {"notes": ["The relaxed crystal is itself among the listed phases, one built by analogy with a form of PdGaAl₄.", "No lower state came from starting with parallel spins."]}, "run_times": {"relaxation_and_ground_state": ["The learned potential PET-OMat, first guess at the structure, which DFT may not use (12 atoms): 11 s on 4 vCPUs (AMD EPYC).", "r²SCAN single point, 5 runs (12 atoms): from 7 s (75 k-points, spin-polarised) to 17 s (200 k-points, spin-polarised, light settings) on 4 vCPUs (AMD EPYC), summing to 55 s.", "r²SCAN relaxation, 2 runs (12 atoms): 8 s (200 k-points, 5 steps) and 10 s (432 k-points, 4 steps) on 16 vCPUs (AMD EPYC).", "r²SCAN single point with band energies (12 atoms, 245 k-points, bands at 105 k-points): 9 s on 16 vCPUs (AMD EPYC).", "Together these used 12 vCPU-minutes."]}}